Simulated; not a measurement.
{"formula": "MgPd15Sb4", "space_group": "P4/mmm", "property": "Mössbauer parameters", "of": {"nucleus": "121Sb"}, "method": {"name": "r²SCAN", "program": "dft", "known_error": "In our tests its isomer shifts missed 16 measured ones by 0.5 mm/s on average, and its quadrupole couplings missed 83 measured ones of various elements, three of them Sb's, by 10% in the median."}, "notes": ["The parameters are for atoms at rest. Velocities are for the γ ray of 37.13 keV. The coupling is eQVzz, for the ground level's tabulated quadrupole moment Q of −543 mb (Stone, IAEA, INDC(NDS)-0833, 2021). A site's number counts its element's sites in the structure's order.", "The isomer shift is against InSb, from the density at the nucleus by a straight line that is fitted to the measured shifts of 16 sites. In our tests that line put InSb itself at +0.47 mm/s, and not at zero. How well it ranks similar crystals hasn't been tested.", "Spin–orbit coupling is left out, which can move the gradients at and beside Sb. In our tests it moved some heavy elements' by next to nothing, and Bi's in Bi₂Se₃ by over half."], "caution": "Some of these results are doubtful; see the notes after them.", "structure": {"cell": {"a": 4.015, "c": 19.908}, "sites": [["Mg", "1a", 0, 0, 0], ["Pd", "1c", 0.5, 0.5, 0], ["Pd", "2e", 0, 0.5, 0.5], ["Pd", "2h", 0.5, 0.5, 0.2013], ["Pd", "2h", 0.5, 0.5, 0.4002], ["Pd", "4i", 0, 0.5, 0.0981], ["Pd", "4i", 0, 0.5, 0.2993], ["Sb", "2g", 0, 0, 0.1911], ["Sb", "2g", 0, 0, 0.3975]], "relaxed_in": "r²SCAN", "starting_structure": "a calculated one from the Alexandria database"}, "values": {"sites": {"Sb1": {"isomer_shift_mm_per_s": 0.55, "quadrupole_coupling_mm_per_s": -0.62, "Vzz_1e21_V_per_m2": 1.41, "asymmetry": 0, "Vzz_axis": "along c"}, "Sb2": {"isomer_shift_mm_per_s": 0.39, "quadrupole_coupling_mm_per_s": -0.39, "Vzz_1e21_V_per_m2": 0.88, "asymmetry": 0, "Vzz_axis": "along c"}}, "mean_isomer_shift_mm_per_s": 0.47}, "ground_state": {"method": "r²SCAN", "program": "dft", "energy_above_hull_meV_per_atom": 35, "magnetic_order": "none"}, "notes_on_the_results": {"notes": ["At Sb2, a coarser mesh of k-points changes the quadrupole coupling by 0.09 mm/s.", "By Löwdin's projections, Sb1's valence shell holds 1.63 s and 3.13 p electrons, of which the p orbital along the axis of Vzz holds 1.04 electrons, and the two across it 1.05 each on average; Sb2's valence shell holds 1.63 s and 3.10 p electrons, of which the p orbital along the axis of Vzz holds 1.03 electrons, and the two across it 1.04 each on average. These counts move charge from anions to cations, so they compare only between sites with like neighbours, and to about 0.03 electron. In our tests an imbalance of under 0.2 electron followed the gradient poorly. In a few test crystals an s electron was worth about −19 mm/s of shift, and a p electron +1."]}, "run_times": {"this_property": ["r²SCAN single point with electric field gradients, 2 runs (20 atoms): 17 s (288 k-points) and 36 s (576 k-points) on 16 vCPUs (Intel Xeon).", "r²SCAN single point (20 atoms, 676 k-points): 40 s on 16 vCPUs (Intel Xeon).", "Together these used 25 vCPU-minutes."]}}